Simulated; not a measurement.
{"formula": "C15H13N3O4", "space_group": "P2_1", "property": "spin–orbit splittings at the band edges", "method": {"name": "r²SCAN with spin–orbit coupling", "program": "dft", "known_error": "In our tests on 11 semiconductors with no atom heavier than tellurium, r²SCAN's split-off energies were typically 5% under the measured ones (in Carrier and Wei, arXiv:cond-mat/0403409), while its gaps are usually too narrow, and its spin splittings have had only one test against measurement (Sakano et al., arXiv:1205.3005)."}, "notes": ["The bands, and so the gap, were made self-consistent with spin–orbit coupling, with no atom moved.", "Coordinates of k are in the reciprocal axes of the conventional cell."], "caution": "The crystal's structure or ground state is in some doubt; see the notes after the results.", "structure": {"cell": {"a": 6.694, "b": 4.797, "c": 20.485, "beta": 93.93}, "sites": [["C", "2a", 0.0301, -0.0168, 0.0711], ["C", "2a", 0.015, 0.971, 0.5853], ["C", "2a", 0.0524, 0.8431, 0.8521], ["C", "2a", 0.054, 0.8019, 0.6406], ["C", "2a", 0.0805, 0.0899, 0.3466], ["C", "2a", 0.1003, 0.6898, 0.909], ["C", "2a", 0.1262, 0.2876, 0.1842], ["C", "2a", 0.1533, 0.4268, 0.457], ["C", "2a", 0.2045, 0.9268, 0.1082], ["C", "2a", 0.2318, 0.8511, 0.6841], ["C", "2a", 0.2496, 0.0559, 0.3886], ["C", "2a", 0.256, 0.0783, 0.1654], ["C", "2a", 0.2894, 0.2193, 0.444], ["C", "2a", 0.3987, 0.9487, 0.9343], ["C", "2a", 0.4432, 1, 0.2034], ["H", "2a", 0.0099, 0.3687, 0.9735], ["H", "2a", 0.0546, 0.9587, 0.3039], ["H", "2a", 0.1201, 0.1353, 0.5758], ["H", "2a", 0.1516, 1.0038, 0.8359], ["H", "2a", 0.1618, 0.4075, 0.2284], ["H", "2a", 0.1798, 0.5561, 0.5002], ["H", "2a", 0.3036, 0.7638, 0.0935], ["H", "2a", 0.296, 1.0603, 0.6863], ["H", "2a", 0.3199, 0.1484, 0.9348], ["H", "2a", 0.4226, 0.1842, 0.4758], ["H", "2a", 0.459, 0.9207, 0.8867], ["H", "2a", 0.4857, 0.4089, 0.2359], ["H", "2a", 0.4809, 0.445, 0.0272], ["O", "2a", 0.2681, 0.7248, 0.9487], ["O", "2a", 0.3491, 0.6833, 0.3276], ["O", "2a", 0.456, 0.313, 0.5893], ["O", "2a", 0.4817, 0.2664, 0.8001], ["N", "2a", 0.3079, 0.6463, 0.7177], ["N", "2a", 0.391, 0.8364, 0.3743], ["N", "2a", 0.4723, 0.7049, 0.7573]], "relaxed_in": "r²SCAN+rVV10", "starting_structure": "a measured one from the Crystallography Open Database"}, "values": {"r²SCAN_gap_without_the_coupling_eV": 1.75, "r²SCAN_gap_with_the_coupling_eV": 1.75, "valence_top_at": "zone-boundary point k = (0.5, 0, 0)", "conduction_bottom_at": "zone-boundary point k = (0, 0.5, 0.5)", "valence_spin_splitting_meV": 0, "valence_spin_splitting_coefficient_α_eV_Å": "under 0.05", "conduction_spin_splitting_meV": 0}, "ground_state": {"method": "r²SCAN+rVV10", "program": "dft", "energy_above_hull_meV_per_atom": 341, "magnetic_order": "none"}, "notes_on_the_results": {"notes": ["Without the coupling, neither edge is a threefold level that lies clear of the other bands, so no split-off energy is given.", "Spins at the valence edge: the band's two branches lie within 1 meV of each other. Near the zone-boundary point k = (0.5, 0, 0) they have no splitting that is linear in k, or one with a coefficient under 0.05 eV Å.", "Spins at the conduction edge: the band's two branches lie within 1 meV of each other. At the zone-boundary point k = (0, 0.5, 0.5) the level is fourfold, or nearly, so no one linear coefficient describes it.", "The remaining notes are on the crystal's structure and ground state.", "Its volume ends 7% smaller than in the measured structure from which it began. The calculation leaves out thermal and zero-point expansion.", "In our tests on crystals of molecules, so narrow a gap in r²SCAN+rVV10 was typically 25 to 40% narrower than HSE06's, which may itself be too narrow."]}, "run_times": {"this_property": ["r²SCAN single point, 2 runs (70 atoms): 18 s (16 k-points) and 38 s (60 k-points) on 16 vCPUs (Intel Xeon).", "r²SCAN single point with band energies, 2 runs (70 atoms, 16 k-points): 17 s (bands at 26 k-points) and 19 s (bands at 48 k-points) on 16 vCPUs (AMD EPYC).", "r²SCAN+SOC single point with band energies (70 atoms, 16 k-points, with a search for the band edges over many further k-points): 1.9 min on 16 vCPUs (AMD EPYC).", "Together these used 55 vCPU-minutes."]}}